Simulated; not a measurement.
{"series": "Wet etching of Si(NH₂)–NH at a corner of the cage Si₄(NH)₆, whose other corners bear H, with 3 further water molecules", "what_changes": "the etchant", "about": "These values are gathered from the members' own records, and the series may have further members that aren't given here. A pair of members is compared in the methods that have both. The methods disagree on it if two put it in opposite orders, each by more than any stated margin, and it's otherwise too close to tell if one is within that margin. Signs are counted likewise. A percentage is null where the mean size is within the margin. Agreement between methods doesn't show that they're right.", "quantities": [{"quantity": "the free-energy barrier at 25 °C, in kJ/mol, as the largest rise from the separate reactants, their complex or an intermediate", "methods_and_checks": ["Each cluster is a free molecule, whose name gives the bond that breaks after a dash, or as atoms 1 and 2 of its SMILES, and one step's rate isn't a film's etch rate. The functionals' values are def2-TZVPD single points by PySCF 2.15.1, in SMD water unless another continuum is named, on B3LYP-D4's structures, which a learned potential proposed, and with B3LYP-D4's vibrations. Any CCSD(T) is Psi4 1.11's DLPNO, with MP2's correction to the basis limit and ωB97M-V's solvation. The separate reactants are the cluster alone, and the etchant with its waters, each at 1 mol/L but for water, which is pure. Every method's barrier is along the path whose top is the lowest found by ωB97M-V, though it may start from a minimum beside that path, and every method's highest free energy is on that same path, which needn't be the lowest by the other methods. These calculations missed their check against measurements. ωB97M-V's barriers are 13 kJ/mol (17%) off on average for molecules in water, and order 49 of 53 clearly different pairs rightly, but its differences are about as far off as the measured ones are large. Against films' etch rates it's 27 kJ/mol (30%) off for Si, Ge and their compounds, and 44 (54%) too low for metals' oxides. It orders only 24 of 35 clear pairs of films rightly, and wrongly makes nitride faster than silica in dilute HF, and Ge slower than Si in H₂O₂.", {"for": ["OH⁻", "H₃O⁺ (hydrolysis)", "water, helped by H₃PO₄"], "about": "Water's own path also runs in such a bath, so a barrier above water's doesn't mean that this etchant slows the step."}, {"for": ["HF with H₃O⁺"], "about": "The etchant's parts start together, and the cost of bringing them together from a dilute bath is left out."}], "members": [{"member": "water", "note": "Associative.", "ωB97M-V": 78.0, "PBE0-D3(BJ)": 76.5, "r²SCAN-D4": 68.4, "LC-ωPBE-D3(BJ)": 74.7, "ωB97M-V in C-PCM": 86.9}, {"member": "OH⁻", "note": "Associative.", "ωB97M-V": 51.0, "PBE0-D3(BJ)": 54.5, "r²SCAN-D4": 48.4, "LC-ωPBE-D3(BJ)": 55.1, "ωB97M-V in C-PCM": 53.7}, {"member": "H₃O⁺ (hydrolysis)", "note": "Associative.", "ωB97M-V": 12.3, "PBE0-D3(BJ)": 23.8, "r²SCAN-D4": 16.6, "LC-ωPBE-D3(BJ)": 19.3, "ωB97M-V in C-PCM": 12.6}, {"member": "HF", "note": "Direct.", "ωB97M-V": 9.5, "PBE0-D3(BJ)": 13.9, "r²SCAN-D4": 9.3, "LC-ωPBE-D3(BJ)": 3.8, "ωB97M-V in C-PCM": 29.3}, {"member": "F⁻", "note": "Associative.", "ωB97M-V": 55.4, "PBE0-D3(BJ)": 55.2, "r²SCAN-D4": 50.0, "LC-ωPBE-D3(BJ)": 57.1, "ωB97M-V in C-PCM": 59.3}, {"member": "HF₂⁻", "note": "Associative.", "ωB97M-V": 48.3, "PBE0-D3(BJ)": 49.1, "r²SCAN-D4": 39.2, "LC-ωPBE-D3(BJ)": 47.1, "ωB97M-V in C-PCM": 63.4}, {"member": "HF with H₃O⁺", "note": "Direct. Its zero leaves out the coming together of HF and H₃O⁺ from a dilute bath, whose free energy is +21 kJ/mol by ωB97M-V at 1 mol/L, from three waters round each.", "ωB97M-V": 13.5, "PBE0-D3(BJ)": 20.0, "r²SCAN-D4": 11.3, "LC-ωPBE-D3(BJ)": 16.1, "ωB97M-V in C-PCM": 19.5}, {"member": "H₃PO₄", "note": "Direct.", "ωB97M-V": 17.0, "PBE0-D3(BJ)": 23.8, "r²SCAN-D4": 21.8, "LC-ωPBE-D3(BJ)": 17.3, "ωB97M-V in C-PCM": 19.7}, {"member": "water, helped by H₃PO₄", "note": "Associative. Its record lists a doubt.", "ωB97M-V": 15.0, "PBE0-D3(BJ)": 20.2, "r²SCAN-D4": 16.0, "LC-ωPBE-D3(BJ)": 15.2, "ωB97M-V in C-PCM": 24.7}], "agreement": {"margin": 4.0, "all methods": {"on_each_member's_sign": {"agree": 8, "disagree": 0, "too_close_to_tell": 1}, "on_each_pair's_order": {"agree": 23, "disagree": 9, "too_close_to_tell": 4}}, "PBE0-D3(BJ) against ωB97M-V": {"on_each_member's_sign": {"agree": 9, "disagree": 0}, "on_each_pair's_order": {"agree": 26, "disagree": 0, "too_close_to_tell": 10}, "mean_difference": 4.11, "mean_absolute_difference_as_percent_of_the_mean_size": 13.5, "mean_absolute_difference_in_changes_between_members_as_percent_of_their_mean_size": 16.8}, "r²SCAN-D4 against ωB97M-V": {"on_each_member's_sign": {"agree": 9, "disagree": 0}, "on_each_pair's_order": {"agree": 27, "disagree": 0, "too_close_to_tell": 9}, "mean_difference": -2.11, "mean_absolute_difference_as_percent_of_the_mean_size": 13.1, "mean_absolute_difference_in_changes_between_members_as_percent_of_their_mean_size": 22.1}, "LC-ωPBE-D3(BJ) against ωB97M-V": {"on_each_member's_sign": {"agree": 8, "disagree": 0, "too_close_to_tell": 1}, "on_each_pair's_order": {"agree": 26, "disagree": 0, "too_close_to_tell": 10}, "mean_difference": 0.633, "mean_absolute_difference_as_percent_of_the_mean_size": 8.7, "mean_absolute_difference_in_changes_between_members_as_percent_of_their_mean_size": 16.0}, "ωB97M-V in C-PCM against ωB97M-V": {"on_each_member's_sign": {"agree": 9, "disagree": 0}, "on_each_pair's_order": {"agree": 25, "disagree": 3, "too_close_to_tell": 8}, "mean_difference": 7.68, "mean_absolute_difference_as_percent_of_the_mean_size": 23.0, "mean_absolute_difference_in_changes_between_members_as_percent_of_their_mean_size": 26.2}}}, {"quantity": "the path's highest free energy above the separate reactants at 25 °C, in kJ/mol", "methods_and_checks": ["Each cluster is a free molecule, whose name gives the bond that breaks after a dash, or as atoms 1 and 2 of its SMILES, and one step's rate isn't a film's etch rate. The functionals' values are def2-TZVPD single points by PySCF 2.15.1, in SMD water unless another continuum is named, on B3LYP-D4's structures, which a learned potential proposed, and with B3LYP-D4's vibrations. Any CCSD(T) is Psi4 1.11's DLPNO, with MP2's correction to the basis limit and ωB97M-V's solvation. The separate reactants are the cluster alone, and the etchant with its waters, each at 1 mol/L but for water, which is pure. Every method's barrier is along the path whose top is the lowest found by ωB97M-V, though it may start from a minimum beside that path, and every method's highest free energy is on that same path, which needn't be the lowest by the other methods. These calculations missed their check against measurements. ωB97M-V's barriers are 13 kJ/mol (17%) off on average for molecules in water, and order 49 of 53 clearly different pairs rightly, but its differences are about as far off as the measured ones are large. Against films' etch rates it's 27 kJ/mol (30%) off for Si, Ge and their compounds, and 44 (54%) too low for metals' oxides. It orders only 24 of 35 clear pairs of films rightly, and wrongly makes nitride faster than silica in dilute HF, and Ge slower than Si in H₂O₂.", {"for": ["OH⁻", "H₃O⁺ (hydrolysis)", "water, helped by H₃PO₄"], "about": "Water's own path also runs in such a bath, so a barrier above water's doesn't mean that this etchant slows the step."}, {"for": ["HF with H₃O⁺"], "about": "The etchant's parts start together, and the cost of bringing them together from a dilute bath is left out."}], "members": [{"member": "water", "ωB97M-V": 78.0, "PBE0-D3(BJ)": 73.3, "r²SCAN-D4": 68.4, "LC-ωPBE-D3(BJ)": 72.8, "ωB97M-V in C-PCM": 86.9}, {"member": "OH⁻", "ωB97M-V": 51.0, "PBE0-D3(BJ)": 54.5, "r²SCAN-D4": 48.4, "LC-ωPBE-D3(BJ)": 55.1, "ωB97M-V in C-PCM": 53.7}, {"member": "H₃O⁺ (hydrolysis)", "ωB97M-V": -4.7, "PBE0-D3(BJ)": -4.4, "r²SCAN-D4": -3.8, "LC-ωPBE-D3(BJ)": -7.2, "ωB97M-V in C-PCM": -7.3}, {"member": "HF", "ωB97M-V": 9.5, "PBE0-D3(BJ)": 12.3, "r²SCAN-D4": 7.7, "LC-ωPBE-D3(BJ)": 3.2, "ωB97M-V in C-PCM": 29.3}, {"member": "F⁻", "ωB97M-V": 55.4, "PBE0-D3(BJ)": 55.2, "r²SCAN-D4": 50.0, "LC-ωPBE-D3(BJ)": 57.1, "ωB97M-V in C-PCM": 59.3}, {"member": "HF₂⁻", "ωB97M-V": 48.3, "PBE0-D3(BJ)": 49.1, "r²SCAN-D4": 39.2, "LC-ωPBE-D3(BJ)": 47.1, "ωB97M-V in C-PCM": 63.4}, {"member": "HF with H₃O⁺", "ωB97M-V": -16.0, "PBE0-D3(BJ)": -17.5, "r²SCAN-D4": -19.5, "LC-ωPBE-D3(BJ)": -20.6, "ωB97M-V in C-PCM": -18.2}, {"member": "H₃PO₄", "ωB97M-V": 8.9, "PBE0-D3(BJ)": 3.6, "r²SCAN-D4": 5.2, "LC-ωPBE-D3(BJ)": -0.7, "ωB97M-V in C-PCM": 19.0}, {"member": "water, helped by H₃PO₄", "ωB97M-V": 10.9, "PBE0-D3(BJ)": 1.6, "r²SCAN-D4": 6.5, "LC-ωPBE-D3(BJ)": -0.6, "ωB97M-V in C-PCM": 24.7}], "agreement": {"margin": 4.0, "all methods": {"on_each_member's_sign": {"agree": 5, "disagree": 0, "too_close_to_tell": 4}, "on_each_pair's_order": {"agree": 30, "disagree": 2, "too_close_to_tell": 4}}, "PBE0-D3(BJ) against ωB97M-V": {"on_each_member's_sign": {"agree": 7, "disagree": 0, "too_close_to_tell": 2}, "on_each_pair's_order": {"agree": 31, "disagree": 0, "too_close_to_tell": 5}, "mean_difference": -1.51, "mean_absolute_difference_as_percent_of_the_mean_size": 10.0, "mean_absolute_difference_in_changes_between_members_as_percent_of_their_mean_size": 13.0}, "r²SCAN-D4 against ωB97M-V": {"on_each_member's_sign": {"agree": 8, "disagree": 0, "too_close_to_tell": 1}, "on_each_pair's_order": {"agree": 31, "disagree": 0, "too_close_to_tell": 5}, "mean_difference": -4.36, "mean_absolute_difference_as_percent_of_the_mean_size": 14.5, "mean_absolute_difference_in_changes_between_members_as_percent_of_their_mean_size": 10.4}, "LC-ωPBE-D3(BJ) against ωB97M-V": {"on_each_member's_sign": {"agree": 6, "disagree": 0, "too_close_to_tell": 3}, "on_each_pair's_order": {"agree": 31, "disagree": 0, "too_close_to_tell": 5}, "mean_difference": -3.9, "mean_absolute_difference_as_percent_of_the_mean_size": 16.5, "mean_absolute_difference_in_changes_between_members_as_percent_of_their_mean_size": 16.1}, "ωB97M-V in C-PCM against ωB97M-V": {"on_each_member's_sign": {"agree": 9, "disagree": 0}, "on_each_pair's_order": {"agree": 31, "disagree": 1, "too_close_to_tell": 4}, "mean_difference": 7.72, "mean_absolute_difference_as_percent_of_the_mean_size": 28.0, "mean_absolute_difference_in_changes_between_members_as_percent_of_their_mean_size": 25.0}}}, {"quantity": "the free energy of the whole reaction with the neutral reagent, between separate molecules with no explicit water at 25 °C, in kJ/mol", "methods_and_checks": ["Each cluster is a free molecule, whose name gives the bond that breaks after a dash, or as atoms 1 and 2 of its SMILES, and one step's rate isn't a film's etch rate. The functionals' values are def2-TZVPD single points by PySCF 2.15.1, in SMD water unless another continuum is named, on B3LYP-D4's structures, which a learned potential proposed, and with B3LYP-D4's vibrations. Any CCSD(T) is Psi4 1.11's DLPNO, with MP2's correction to the basis limit and ωB97M-V's solvation. The separate reactants are the cluster alone, and the etchant with its waters, each at 1 mol/L but for water, which is pure.", "Against eight measured equilibria, ωB97M-V's net reactions are 28 kJ/mol (109%) too favourable for the four in which HF replaces a borate's OH, and 6 (47%) off on average for the rest.", {"for": ["HF"], "about": "Against the NBS tables (Wagman et al., J. Phys. Chem. Ref. Data 11, Suppl. 2, 1982), ωB97M-V in SMD hydrates a lone HF 14 kJ/mol (43%) too weakly, and a water 4 kJ/mol (16%) too strongly, which by itself makes the side with HF too high."}], "members": [{"member": "water", "ωB97M-V": -81.3, "PBE0-D3(BJ)": -84.1, "r²SCAN-D4": -91.8, "LC-ωPBE-D3(BJ)": -79.4, "CCSD(T)": -81.8, "ωB97M-V in C-PCM": -83.7}, {"member": "HF", "ωB97M-V": -132.0, "PBE0-D3(BJ)": -129.2, "r²SCAN-D4": -141.2, "LC-ωPBE-D3(BJ)": -127.3, "CCSD(T)": -133.7, "ωB97M-V in C-PCM": -132.9}, {"member": "H₃PO₄", "note": "The form of N[SiH]1N[SiH]2N[SiH](N1)N[Si](N)(OP(=O)(O)O)N2 that is used has NH₃(Si) and O(P) in place of the named form's NH₂(Si) and OH(P), since none was found that is clearly lower by ωB97M-V.", "ωB97M-V": -129.6, "PBE0-D3(BJ)": -139.0, "r²SCAN-D4": -142.7, "LC-ωPBE-D3(BJ)": -139.6, "ωB97M-V in C-PCM": -119.0}], "agreement": {"margin": 4.0, "all methods": {"on_each_member's_sign": {"agree": 3, "disagree": 0}, "on_each_pair's_order": {"agree": 2, "disagree": 1}}, "PBE0-D3(BJ) against ωB97M-V": {"on_each_member's_sign": {"agree": 3, "disagree": 0}, "on_each_pair's_order": {"agree": 2, "disagree": 0, "too_close_to_tell": 1}, "mean_difference": -3.13, "mean_absolute_difference_as_percent_of_the_mean_size": 4.4, "mean_absolute_difference_in_changes_between_members_as_percent_of_their_mean_size": 24.1}, "r²SCAN-D4 against ωB97M-V": {"on_each_member's_sign": {"agree": 3, "disagree": 0}, "on_each_pair's_order": {"agree": 2, "disagree": 0, "too_close_to_tell": 1}, "mean_difference": -10.9, "mean_absolute_difference_as_percent_of_the_mean_size": 9.6, "mean_absolute_difference_in_changes_between_members_as_percent_of_their_mean_size": 7.7}, "LC-ωPBE-D3(BJ) against ωB97M-V": {"on_each_member's_sign": {"agree": 3, "disagree": 0}, "on_each_pair's_order": {"agree": 2, "disagree": 0, "too_close_to_tell": 1}, "mean_difference": -1.13, "mean_absolute_difference_as_percent_of_the_mean_size": 4.8, "mean_absolute_difference_in_changes_between_members_as_percent_of_their_mean_size": 29.0}, "ωB97M-V in C-PCM against ωB97M-V": {"on_each_member's_sign": {"agree": 3, "disagree": 0}, "on_each_pair's_order": {"agree": 2, "disagree": 0, "too_close_to_tell": 1}, "mean_difference": 2.43, "mean_absolute_difference_as_percent_of_the_mean_size": 4.1, "mean_absolute_difference_in_changes_between_members_as_percent_of_their_mean_size": 25.6}, "CCSD(T) against ωB97M-V": {"on_each_member's_sign": {"agree": 2, "disagree": 0}, "on_each_pair's_order": {"agree": 1, "disagree": 0}, "mean_difference": -1.1, "mean_absolute_difference_as_percent_of_the_mean_size": 1.0, "mean_absolute_difference_in_changes_between_members_as_percent_of_their_mean_size": 2.4}}}]}